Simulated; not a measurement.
{"formula": "LiNiPO4", "space_group": "Pnma", "property": "orbital make-up of the electronic states", "method": {"name": "r²SCAN+U (U = 2.4 eV on Ni), with Löwdin's projections of the states", "program": "our DFT code", "known_error": "In our tests on eleven compounds of Cr to Ni, VASP's U, which acts on other orbitals than our DFT code's, gave the d states 1 to 9 points more of the valence edge, in one made the lowest empty state another band's, and moved the d states' centre up by up to 0.4 eV and the anion's p down by up to 0.6 in the five where those were compared, while another choice of orbitals often changes a share by 10 to 60% of itself."}, "notes": ["Our DFT code projects the states on free atoms' orbitals, made orthogonal by Löwdin's method, and our own script averages over energy, so counts and shares are approximate.", "A shell's centre is the mean energy of the middle 80% of its filled states, over all its element's atoms, and its marks are the means around their 10% and 90% points. Its count includes its share of the bonds, so a formally empty shell has one too.", "What a shell has below the lowest energy that is counted, as in the 2s bands of N, O and F, is left out, so its count can be short.", "Energies are from the valence-band top, and states are counted down to −12 eV. A shell may have gaps between its marks, so its centre is a mean and needn't be a level. Weight in a distant band can pull a mark far out, and the centre too.", "The U lowers the filled states of the shell that it acts on and raises the empty ones, so these figures depend on its size.", "The shares of the highest filled and the lowest empty state are means over any states that are degenerate with them. Those within 0.3 eV can differ, since a flatter band nearby can outweigh that state.", "The rest of the states lies in shells that aren't named, such as most elements' outer s, or in no orbital, as between the atoms. Most metals' empty p shells aren't projected on, so their neighbours' counts and shares take in part of that weight.", "The remaining notes are on the crystal's structure and ground state.", "In our tests on oxides of divalent Mn or Ni, the gap in r²SCAN with a U was mostly too narrow, by up to 1.8 eV.", "r²SCAN+U can choose the wrong magnetic order, or give one to a crystal that really has none."], "values": {"filled_shells": {"Ni 3d": {"electrons_per_atom": 8.2, "centre_eV": -2.19, "lower_mark_eV": -4.8, "upper_mark_eV": -0.5}, "P 3p": {"electrons_per_atom": 1.0, "centre_eV": -5.37, "lower_mark_eV": -6.4, "upper_mark_eV": -2.7}, "O 2p": {"electrons_per_atom": 5.1, "centre_eV": -3.12, "lower_mark_eV": -6.4, "upper_mark_eV": -0.6}}, "shares_within_0.3_eV_of_the_valence_band_top_percent": {"O 2p": 67, "Ni 3d": 31, "the rest": 2}, "shares_within_0.3_eV_of_the_conduction_band_bottom_percent": {"Ni 3d": 87, "O 2p": 8, "P 3p": 1, "the rest": 4}, "shares_of_the_highest_filled_state_percent": {"O 2p": 67, "Ni 3d": 30, "the rest": 2}, "shares_of_the_lowest_empty_state_percent": {"Ni 3d": 88, "O 2p": 6, "P 3p": 2, "the rest": 5}}, "structure": {"cell": {"a": 10.036, "b": 5.852, "c": 4.676}, "sites": [["Li", "4a", 0, 0, 0], ["Ni", "4c", 0.2253, 0.25, 0.4828], ["P", "4c", 0.4065, 0.25, 0.917], ["O", "4c", 0.0496, 0.25, 0.703], ["O", "4c", 0.4017, 0.25, 0.2424], ["O", "8d", 0.165, 0.5417, 0.2758]], "relaxed_in": "r²SCAN+U (U = 2.4 eV on Ni)", "starting_structure": "a measured one from the Crystallography Open Database"}, "ground_state": {"method": "r²SCAN+U", "program": "our DFT code", "energy_above_hull_meV_per_atom": 0, "magnetic_order": "antiferromagnetic"}, "run_times": {"this_property": ["Our DFT code, r²SCAN+U single point with density of states (28 atoms, 90 k-points, 720-point k-mesh for the density of states, spin-polarised): 2.9 min on 16 vCPUs (AMD EPYC)."]}}